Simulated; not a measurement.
{"formula": "Ba2RhZn3Ge4", "space_group": "P-4m2", "property": "electric field gradients and quadrupole couplings", "method": {"name": "r²SCAN", "program": "dft", "known_error": "In our tests on 74 crystals, 83 quadrupole couplings of various elements lay typically 10% from the measured ones, and within 25% four times in five, though small ones can be far off."}, "notes": ["The gradients are for atoms at rest. Vzz is the tensor's principal value of largest size. A coupling is the size of eQVzz/h, for the isotope's tabulated quadrupole moment Q (Stone, IAEA, INDC(NDS)-0833, 2021). A site's number counts its element's sites in the structure's order."], "caution": "Some of these results are doubtful; see the notes after them.", "structure": {"cell": {"a": 4.513, "c": 10.453}, "sites": [["Ba", "2g", 0, 0.5, 0.2477], ["Rh", "1a", 0, 0, 0], ["Zn", "1b", 0.5, 0.5, 0], ["Zn", "2g", 0, 0.5, 0.6288], ["Ge", "1c", 0.5, 0.5, 0.5], ["Ge", "1d", 0, 0, 0.5], ["Ge", "2g", 0, 0.5, 0.8855]], "relaxed_in": "r²SCAN", "starting_structure": "a calculated one from the Alexandria database"}, "values": {"sites": {"Ba": {"Vzz_1e21_V_per_m2": 1.02, "asymmetry": 0.1, "isotope": "137Ba", "quadrupole_coupling_size_MHz": 5.85, "highest_NQR_line_MHz": 2.93}, "Rh": {"Vzz_1e21_V_per_m2": 3.97, "asymmetry": 0.0}, "Zn1": {"Vzz_1e21_V_per_m2": 0.08, "asymmetry": 0.0, "Vzz_axis": "along c", "isotope": "67Zn", "quadrupole_coupling_size_MHz": 0.243, "highest_NQR_line_MHz": 0.073}, "Zn2": {"Vzz_1e21_V_per_m2": -0.47, "asymmetry": 0.33, "Vzz_axis": "at right angles to c", "isotope": "67Zn", "quadrupole_coupling_size_MHz": 1.38, "highest_NQR_line_MHz": 0.405}, "Ge1": {"Vzz_1e21_V_per_m2": -14.9, "asymmetry": 0.0, "isotope": "73Ge", "quadrupole_coupling_size_MHz": 70.5, "highest_NQR_line_MHz": 11.7}, "Ge2": {"Vzz_1e21_V_per_m2": -12.3, "asymmetry": 0.0, "isotope": "73Ge", "quadrupole_coupling_size_MHz": 58.3, "highest_NQR_line_MHz": 9.71}, "Ge3": {"Vzz_1e21_V_per_m2": 2.64, "asymmetry": 0.42, "isotope": "73Ge", "quadrupole_coupling_size_MHz": 12.5, "highest_NQR_line_MHz": 2.06}}}, "ground_state": {"method": "r²SCAN", "program": "dft", "energy_above_hull_meV_per_atom": 102, "magnetic_order": "none"}, "notes_on_the_results": {"notes": ["At Zn2, a coarser mesh of k-points changes the gradient by 7%.", "At Ba, Rh, Ge1, Ge2 and Ge3, a coarser mesh of k-points may change the gradient by up to a quarter, or by 0.04 × 10²¹ V/m² where it is small."]}, "run_times": {"this_property": ["r²SCAN single point with electric field gradients (10 atoms, 1,960 k-points): 38 s on 16 vCPUs (Intel Xeon).", "r²SCAN single point with electric field gradients (10 atoms, 864 k-points): 62 s on 4 vCPUs (AMD EPYC).", "Together these used 14 vCPU-minutes."]}}